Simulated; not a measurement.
{"step": "Ta(NH)I3* → Ta(HI)NI2*", "face": "ε-TaN(10-11)", "about": "Part of a network of reactions for the thermal atomic layer deposition of TaN on itself. The slab was cut from the crystal at rev-vdW-DF2's lattice (a = 5.210, c = 2.913 Å), and is 9.2 Å thick, with its lowest 58% of atoms held and N outermost. In rev-vdW-DF2 it had the lowest surface energy of 12 endings with the film's own formula, of 4 low-index faces that aren't polar, each in its smallest cell. In rev-vdW-DF2's tests of this slab with Cl, CO and an adatom, a finer k-mesh than the energies' moved an energy of adsorption by up to 0.02 eV (0.7%), a wider cell (where the site was the same) by 0.006 eV (0.3%), and more held layers by 0.03 eV (1.1%), where the percentages are of those energies' mean size. Vibrations are taken on a rigid slab, so by the reduced mass the stretch of a bond to one of its N, other than H's, can be a quarter or more too low. The film is taken to be this form of the crystal, though it may grow in another, or be amorphous.", "method": "Plane-wave PAW DFT in our DFT code. rev-vdW-DF2 made the structures and vibrations, from starts that learned potentials proposed, and r²SCAN+rVV10, optB88-vdW and RPBE are single points on those structures. optB88-vdW is close kin to rev-vdW-DF2, so their agreement shows little, and RPBE has no dispersion, so it binds large fragments too weakly. A star marks what is adsorbed. Each fragment is alone in its cell on a clean face, where a film that grows is crowded and rough. Energies are electronic, with no zero-point energy unless they say so. The slab is Ta48N48, with its lowest 56 atoms held, in a cell of 1.12 nm² by 27.5 Å, with a dipole correction. Its k-mesh is 2×2 shifted for structures and 3×3 shifted for energies, which are extrapolated from a Gaussian smearing of 0.2 eV. Each energy had a search for lower electronic states. rev-vdW-DF2's also tested for a magnet, and the other methods have spin only where it found one. Wavenumbers are with the slab held still, so by the reduced mass the stretch of a bond to one of its atoms is too low, by up to about half where that atom is much the lighter. Reactants and products are each at their lowest found, and apart, from runs that aren't among those timed here. Atoms count as bonded within 1.22 times the sum of their covalent radii plus 0.1 Å, and hollows of different stacking aren't told apart.", "search": "The learned potential PET-MAD began 18 scans and 40 guesses with the bonds half made, and refined the lowest, which it also tried at 24 other places. Another learned potential climbed from 32 copies of the lowest tops. A second search began from a low pose of Ta(NH)I3* that DFT had relaxed. DFT tried 2 of the lowest paths, and a lower one may exist. Moves between sites and conformers are taken to be faster than the step. One calculator jumped between all these structures, which is the likely cause of any warning on its trajectory's energy.", "known_errors": ["Against 15 barriers of small molecules on Ru, Rh, Ir and NiAl, derived from measurements (three are those of functionals that match molecular beams, one of them RPBE), the mean absolute error was 0.41 eV (46% of the mean size) in rev-vdW-DF2, 0.50 (55%) in r²SCAN+rVV10, 0.35 (39%) in optB88-vdW and 0.16 (18%) in RPBE. On average rev-vdW-DF2 put the 7 from the gas 0.56 eV (77%) too low, the 5 splittings on the surface 0.29 eV (31%) too low and the 3 recombinations 0.28 eV (22%) too high. In rev-vdW-DF2, 29 differences between them of over 0.2 eV (0.87 on average) were 58% off, and 86% had the right sign. So rev-vdW-DF2 missed our pass mark (0.2 eV and 25%, with differences under 50% off and 85% right in sign). RPBE met it. Trends between faces are barely tested. No measured case had a halogen, a precursor or a large ligand, or was on Mo or a silicide.", "In all 26 whole reactions that were checked against tabulated enthalpies (of metal halides, carbonyls and RuO₄), all four methods put the way from the gaseous precursor to the film too far uphill, by a mean 1.6 to 1.9 eV a molecule (47% to 57% of the mean size). Their spread doesn't show this error, and how it's shared among the steps is unknown.", "A random 162 steps were searched again on PET-MAD alone, about three times as hard and from another seed. In rev-vdW-DF2 its top was over 0.1 eV lower (about 14% of a typical barrier) in 24, and that much higher in 11. Only 10 of the lower ones were converged saddles that lead to the products, and those were at most 0.5 eV lower.", "As a test of the program alone, VASP made r²SCAN+rVV10 single points on the same structures for 1099 steps of smaller fragments without spin. Its barriers differed from our DFT code's by a mean 0.004 eV (0.6% of their mean size), and by at most 0.03."], "outcome": "On the lowest proposed path DFT couldn't converge this step's saddle, so the barrier is only an estimate, which may be too high or too low. The top is no stationary point: DFT relaxed it with its reacting coordinates held where PET-MAD's path was highest, and with springs on any other bond within the adsorbate that was about to part. ", "reaction_energy_eV": {"rev-vdW-DF2": 0.59, "r²SCAN+rVV10": 0.61, "optB88-vdW": 0.61, "RPBE": 0.7, "range": "0.11 eV, 18% of their mean size (0.02 eV without RPBE)", "signs": "agree"}, "in_rev-vdW-DF2": {"apart": {"Ta(NH)I3*": "Ta to 1 N and 2 Ta; I to 2 Ta; N to 1 Ta", "Ta(HI)NI2*": "Ta to 1 N and 2 Ta; I to 1 Ta (×2); N to 2 Ta"}, "at_the_top": {"bonds_to_the_slab_Å": {"Ta1–N(s)": [2.01, 2.09], "Ta1–Ta(s)": [2.77, 3.07, 3.08, 3.35], "I2–Ta(s)": [3.13], "I4–Ta(s)": [2.88, 3.46], "N5–Ta(s)": [2.1, 2.25]}, "own_bonds_Å": {"Ta1–I2": 2.83, "Ta1–I3": 3.12, "Ta1–I4": 3.37, "Ta1–N5": 1.91, "I3–H6": 1.64}, "bader_charge_e": -0.57, "bader_charges_e": {"Ta1": 1.85, "I2": -0.53, "I3": 0.09, "I4": -0.55, "N5": -1.4, "H6": -0.02}, "work_function_eV": {"clean": 4.28, "with_it": 3.8}, "d_band_centre_of_the_bonded_atoms_when_clean_eV": 0.92, "largest_move_of_a_slab_atom_Å": 0.25, "wavenumbers_cm-1": "124i 19 22 32 42 51 60 64 92 111 120 159 174 203 325 495 629 2148", "structure_Å": "Ta1 0.00 0.00 1.02; I2 1.13 2.31 2.19; I3 -0.28 -1.29 3.85; I4 -3.08 1.10 1.85; N5 1.50 -1.17 0.81; H6 1.05 -0.34 3.99; Ta(s) -1.47 0.12 -1.33; Ta(s) 0.51 -2.48 -0.73; Ta(s) 0.44 2.75 -0.83; N(s) 0.58 0.71 -0.86; Ta(s) 2.69 0.00 -0.47; N(s) -1.16 -1.42 0.20; Ta(s) -4.94 0.06 -0.87; Ta(s) -2.67 2.70 -0.51"}}, "doubts": ["Some of these results are doubtful; see the notes after them."], "notes_on_the_results": {"doubts": ["Ta(NH)I3* has a pose 1.19 eV lower in rev-vdW-DF2 that counts as broken, though its Ta–I distance is only 3.69 Å, so its energy depends on where a bond is taken to end."]}, "run_times": ["a search for a fragment's poses with the learned potential PET-MAD (102 atoms): 964 s on 16 vCPUs (Intel Xeon).", "a search for a step's saddles with the learned potential PET-MAD, 2 runs (102 atoms): 1,314 to 2,018 s each on 16 vCPUs (AMD EPYC, Intel Xeon).", "rev-vdW-DF2 search for a saddle and its ends in our DFT code, with the learned potential PET-MAD choosing the steps (102 atoms): 2,983 s on 16 vCPUs (Intel Xeon).", "rev-vdW-DF2 relaxation of a slab in our DFT code (96 atoms): 72 s on 16 vCPUs (AMD EPYC).", "rev-vdW-DF2 single point on a slab in our DFT code, with a search for lower electronic states, 3 runs (96 to 102 atoms): 88 to 945 s each on 16 vCPUs (AMD EPYC, Intel Xeon).", "r²SCAN+rVV10 single point on a slab in our DFT code, with a search for lower electronic states, 2 runs (96 to 102 atoms): 280 to 503 s each on 16 vCPUs (AMD EPYC, Intel Xeon).", "optB88-vdW single point on a slab in our DFT code, with a search for lower electronic states, 2 runs (96 to 102 atoms): 127 to 303 s each on 16 vCPUs (Intel Xeon).", "RPBE single point on a slab in our DFT code, with a search for lower electronic states, 2 runs (96 to 102 atoms): 103 to 151 s each on 16 vCPUs (AMD EPYC, Intel Xeon).", "searches for saddles and their ends with a learned potential, and not DFT (102 atoms): 30 s on one shared H100.", "rev-vdW-DF2 force constants of an adsorbate by finite differences in our DFT code (102 atoms): 894 s on 16 vCPUs (AMD EPYC)."]}